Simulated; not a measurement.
{"material": "amorphous Al₇₈P₁₂Si₁₀ oxide", "nominal_atomic_percent": {"Al": 29.21, "O": 62.55, "P": 4.49, "Si": 3.75}, "how_its_cells_were_made": "The learned potential PET-MAD-S 1.6 cooled 6 melts of about 101 atoms (starting temperature 3100 to 3700 K) at 68 to 80 K/ps, with its pressure corrected to DFT's, to 45% of their starting temperature, and then to 300 K in a few ps. VASP, in r²SCAN+rVV10 without spin, then relaxed each glass's atoms and volume at 0 K. Springs kept the hot anions from pairing. So fast a quench leaves more disorder than a real glass has, and the composition may really crystallise or unmix.", "cell": "Number 2 of 6. One cell's values scatter about the glass's.", "atoms_in_the_cell": {"Al": 29, "O": 64, "P": 5, "Si": 4}, "structure": {"method": "A learned potential's quench, last relaxed in r²SCAN+rVV10 by our DFT code.", "cubic_cell_side_angstrom": 10.458, "positions_angstrom": {"Al": [[3.94, 0.28, 10.21], [0.31, 2.91, 4.71], [2.22, 9.9, 1.62], [3.04, 6.33, 7.91], [9.44, 8.94, 6.55], [3.72, 8.93, 3.57], [6.51, 5.2, 5.21], [6.64, 9.87, 7.69], [7.42, 5.01, 2.6], [3.62, 3.75, 5.77], [2.52, 8.62, 9.08], [9.13, 5.59, 5.7], [2.0, 9.13, 6.12], [3.22, 7.2, 0.96], [0.18, 7.69, 4.18], [8.73, 7.94, 1.72], [8.07, 2.15, 3.04], [7.26, 5.02, 8.35], [2.61, 1.28, 4.39], [1.35, 1.98, 10.07], [10.34, 3.79, 1.75], [6.4, 1.98, 9.49], [10.25, 10.35, 3.41], [9.78, 0.79, 0.84], [0.12, 0.77, 7.91], [1.22, 3.7, 7.14], [3.1, 1.09, 7.41], [6.16, 7.92, 2.06], [5.89, 2.52, 6.94]], "O": [[0.48, 10.12, 1.71], [3.36, 10.23, 8.56], [0.49, 9.79, 7.0], [7.43, 9.06, 1.32], [7.61, 1.01, 10.43], [10.4, 4.34, 5.92], [5.82, 6.85, 5.08], [8.69, 4.89, 9.37], [5.89, 4.48, 3.54], [4.16, 3.23, 1.87], [3.08, 0.08, 3.14], [8.24, 10.23, 7.0], [5.06, 6.91, 1.04], [1.9, 2.83, 5.65], [2.64, 4.79, 7.16], [0.85, 1.34, 3.96], [9.15, 10.36, 4.96], [5.98, 0.98, 8.08], [2.82, 0.26, 5.9], [2.37, 3.38, 10.29], [6.91, 9.16, 9.23], [9.36, 7.56, 0.15], [5.44, 4.08, 6.05], [2.25, 7.92, 7.41], [8.1, 5.29, 4.31], [4.46, 4.73, 10.14], [2.93, 6.88, 9.61], [2.64, 8.16, 2.39], [4.7, 2.08, 10.06], [3.69, 8.25, 5.27], [6.36, 2.04, 2.95], [9.19, 8.1, 8.15], [5.35, 10.25, 0.58], [7.53, 6.78, 2.25], [4.03, 2.51, 4.31], [9.67, 7.35, 5.65], [1.03, 3.95, 3.14], [0.79, 8.69, 9.54], [5.75, 8.92, 6.53], [10.34, 0.76, 9.61], [9.6, 8.5, 3.07], [8.7, 3.69, 2.36], [0.38, 3.91, 8.71], [7.7, 5.43, 6.72], [1.59, 1.85, 8.08], [0.94, 6.24, 3.76], [6.66, 4.68, 1.01], [0.07, 5.05, 0.55], [6.37, 6.18, 9.26], [8.98, 2.3, 4.61], [7.11, 1.64, 5.87], [5.36, 8.77, 3.23], [6.7, 3.34, 8.4], [4.11, 2.41, 7.01], [9.61, 1.76, 6.81], [4.57, 6.8, 7.17], [8.92, 0.79, 2.4], [3.14, 9.02, 0.26], [0.13, 2.36, 0.89], [2.46, 0.88, 0.49], [0.24, 6.33, 8.9], [3.03, 4.97, 4.37], [2.57, 5.63, 1.93], [1.13, 9.05, 4.59]], "P": [[2.02, 5.25, 3.29], [4.98, 7.69, 6.02], [8.57, 1.13, 5.81], [10.09, 7.77, 9.3], [10.16, 4.98, 9.54]], "Si": [[5.12, 3.04, 3.16], [3.87, 3.35, 0.29], [6.84, 9.99, 0.12], [5.72, 5.63, 0.14]]}}, "density": {"method": "The volume that VASP's r²SCAN+rVV10 gave after the learned potential's quench.", "known_error": "It was 4% from the measured density (root mean square) in 45 oxide glasses and dense films.", "g_per_cm3": 3.01}, "thermal_conductivity": {"method": "Calculated by the harmonic theory of Allen and Feldman, in r²SCAN+rVV10 without spin, by our plane-wave PAW DFT code. That relaxed the cell's atoms again at its volume, to 0.003 eV/Å, and found its force constants by perturbation theory, at 500 eV and Γ. They were interpolated to 4×4×4 wavevectors, with the long-ranged forces of the Born charges. A mode's diffusivity sums its couplings to the others by the heat flux, and we gave that sum's delta function a Gaussian's standard deviation of 1.5 meV, which is four spacings of the lower half of the modes. The modes have Bose–Einstein statistics, and the structure is frozen at every temperature. Anharmonicity, the long free paths of sound waves, any electrons' heat and a film's interfaces are left out.", "known_error": "It usually reads low, and it failed its check on films. For about 55 bulk oxide glasses at room temperature, it gave a median 0.8 of the measured value, and 0.65 to 1.1 for eight in ten. About a quarter of those were measured as diffusivities, which we multiplied by our own heat capacities. For 19 oxide and nitride films the median was 0.8 too, but that range was 0.5 to 1.6, and it predicted the changes between one laboratory's films no better than assuming none. In–Zn and In–Ga–Zn oxides read 0.45 to 0.75, and no oxide of Hf or Zr could be checked. Other temperatures are nearly unchecked, and the cold values can be much lower still, as Si₃N₄'s was at 100 K.", "at_300_k_w_per_m_k": 1.25, "along_x_y_and_z_at_300_k_w_per_m_k": [1.21, 1.19, 1.34], "by_temperature_w_per_m_k": {"100 K": 0.498, "150 K": 0.77, "200 K": 0.979, "250 K": 1.13, "300 K": 1.25, "400 K": 1.4, "500 K": 1.48, "600 K": 1.54}}, "dielectric_response": {"method": "Perturbation theory in r²SCAN+rVV10 by our DFT code, on a shifted 2×2×2 mesh, with the ions' part from the harmonic modes at Γ. One soft mode can dominate that part in a cell.", "known_error": "These weren't themselves checked against measurements. In 356 oxide cells both constants were a median 2% above those of a method in VASP, whose static constant erred by about 25% against measured oxides. That one was 1.6 to 1.8 times too high for five of nine films with much La or Zr, and only 0.4 to 0.6 of the four highest measured constants, those of Nb₂O₅, SrTa₂O₆, LaLuO₃ and a bismuth borate.", "electronic_dielectric_constant": 2.67, "static_dielectric_constant": 7.42, "mean_born_charges_e": {"Al": 2.8, "O": -1.75, "P": 3.69, "Si": 3.15}}, "run_times": ["r²SCAN+rVV10 relaxation, perturbation theory with a field and Allen–Feldman sums in our DFT code (102 atoms): 461 s on 16 vCPUs (AMD EPYC)."]}